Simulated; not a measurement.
{"formula": "Cu2Au6Ge", "space_group": "C2/m", "property": "Bader charges", "method": {"name": "r²SCAN, with Bader's analysis of the density", "program": "our DFT code", "known_error": "In our tests on over 100 crystals, our DFT code's and VASP's mean charges of an element differed by 0.01 e in the median, and by about 0.3 e at most, in perchlorates, where our DFT code's match a calculation with all the electrons."}, "notes": ["A Bader charge is not an oxidation state: in a salt it's usually smaller, and in an alloy it also counts how the atoms share the space.", "Our own script averages the atoms' charges, and gives any maximum of the density on a bond between two like atoms of a non-metal or metalloid to those atoms.", "Electrons between the atoms, as in an electride, count as an atom's unless the density has a maximum there.", "The values leave out spin–orbit coupling."], "structure": {"cell": {"a": 11.576, "b": 4.007, "c": 6.554, "beta": 106.09}, "sites": [["Cu", "4i", 0.4375, 0, 0.6335], ["Au", "4i", 0.1009, 0, 0.6754], ["Au", "4i", 0.2153, 0, 0.337], ["Au", "4i", 0.3442, 0, 0.9911], ["Ge", "2a", 0, 0, 0]], "relaxed_in": "r²SCAN", "starting_structure": "a calculated one from the Alexandria database"}, "values": {"mean_charges_e": {"Cu": 0.37, "Au": -0.21, "Ge": 0.53}, "mean_basin_volumes_Å3": {"Cu": 11.4, "Au": 18.2, "Ge": 13.9}}, "ground_state": {"method": "r²SCAN", "program": "our DFT code", "energy_above_hull_meV_per_atom": 66, "magnetic_order": "none"}, "run_times": {"this_property": ["Our DFT code, r²SCAN single point with Bader charges (9 atoms, 672 k-points): 19 s on 16 vCPUs (AMD EPYC)."]}}